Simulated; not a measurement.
{"formula": "Ti2MoC2", "space_group": "C2/m", "property": "surface energy and work function", "of": {"face": "(1 0 1)", "termination": "Ti2MoC2, with Ti2MoC2 at 2.11 Å beneath it as cut"}, "method": {"name": "r²SCAN on a slab", "program": "dft", "known_error": "In our r²SCAN tests, work functions were 0.2 eV too low on average and up to 0.7 (37 faces of 16 crystals), and five elements' mean surface energies within 21% of measurement; compounds' are untested."}, "notes": ["The surface stress is rough: in our test on one face of a metal, it went from 0.8 to 1.9 N/m with the mesh and the thickness.", "The slab is bare and stoichiometric. A learned potential (PET-OMat) chose its cut and starting positions, from which r²SCAN relaxed it. A reconstruction may have been missed, and no other thickness was tried."], "values": {"surface_energy_J_per_m2": 2.19, "work_function_eV": 4.22, "tensile_surface_stress_averaged_over_directions_N_per_m": 5.2, "outer_atoms_move_out_from_slab_middle_A": {"Ti": {"least": -0.17, "greatest": 0.03}, "Mo": -0.16, "C": 0.12}}, "structure": {"cell": {"a": 9.547, "b": 4.356, "c": 6.036, "beta": 109.54}, "sites": [["Ti", "4i", 0.0064, 0, 0.2423], ["Ti", "4i", 0.3356, 0, 0.9222], ["Mo", "4i", 0.3424, 0, 0.4125], ["C", "4i", 0.1661, 0, 0.0844], ["C", "4i", 0.4996, 0, 0.2508]], "relaxed_in": "r²SCAN", "starting_structure": "a calculated one from the Alexandria database", "slab": {"atoms": 50, "thickness_A": 10.5, "surface_cell": {"a": 4.36, "b": 12.89, "gamma": 90.0}}}, "ground_state": {"method": "r²SCAN", "program": "dft", "energy_above_hull_meV_per_atom": 126, "magnetic_order": "none"}, "notes_on_the_results": {"notes": ["The cut breaks 24.9 Ti–Mo (2.94 to 3.10 Å), 16.0 Ti–Ti (2.89 to 3.15 Å), 7.1 Mo–C (2.09 to 2.13 Å), 7.1 Ti–C (2.08 to 2.10 Å) and 1.8 Mo–Mo (2.84 Å) bonds per nm², for the two new faces together."]}, "run_times": {"this_property": ["The learned potential PET-OMat, first guess at the structure, which DFT may not use (10 atoms): 12 s on 4 vCPUs (Intel Xeon).", "The learned potential PET-OMat, screening and relaxations of candidate slabs, 3 runs (at most 112 atoms): from 51 s (1 face) to 2.5 min (15 faces) on 16 vCPUs, summing to 4.7 min.", "r²SCAN relaxation in a fixed cell, 3 runs (cell with vacuum): from 46 s (50 atoms, 24 k-points, 8 steps) to 55 s (30 atoms, 81 k-points, 6 steps) on 16 vCPUs, summing to 2.5 min.", "r²SCAN single point, 2 runs: 3 s (30 atoms, 169 k-points, cell with vacuum) and 3 s (10 atoms, 2,015 k-points) on one H100 GPU.", "r²SCAN single point, 2 runs (10 atoms): 40 s (1,620 k-points) and 1.7 min (2,704 k-points) on 4 vCPUs (Intel Xeon 6975P-C).", "r²SCAN single point, 2 runs (50 atoms, cell with vacuum): 44 s (54 k-points) and 52 s (65 k-points) on 16 vCPUs (AMD EPYC).", "Together these used 2.5 vCPU-hours and 7 s of an H100.", "These runs were for 3 cuts of its faces together."]}}